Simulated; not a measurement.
{"formula": "CrPO4·H2O", "space_group": "C2/c", "property": "refractive index and optical absorption", "method": {"name": "r²SCAN+U by independent particles, moved to HSE06's gap, without excitons, local fields, phonons or spin–orbit coupling", "program": "dft", "known_error": "We have no test on magnets, and in our tests on 54 other crystals with direct gaps over 1.2 eV, it missed the refractive index measured below the gap by 3% on average."}, "notes": ["In a magnet one shift for all transitions is crude, and those within an ion's own shell, which colour many such crystals, are missing.", "The onsets share the error of HSE06's gap. In our tests on 44 magnetic insulators of 3d metals, HSE06 missed the measured gap, mostly an edge of absorption, by 0.7 eV on average, and was usually too wide.", "Coordinates of k are in the reciprocal axes of the conventional cell.", "The remaining notes are on the crystal's structure and ground state.", "In our tests on oxides, the gap in r²SCAN with a U missed measured ones by 0.5 eV on average, and was about as often too wide as too narrow.", "r²SCAN+U can choose the wrong magnetic order, or give one to a crystal that really has none."], "caution": "Some of these results are doubtful; see the notes after them.", "structure": {"cell": {"a": 6.562, "b": 7.768, "c": 7.283, "beta": 116.18}, "sites": [["Cr", "4c", 0.25, 0.25, 0], ["H", "8f", 0.0928, 0.0445, 0.7005], ["P", "4e", 0, 0.4185, 0.25], ["O", "4e", 0, 0.8786, 0.25], ["O", "8f", 0.0212, 0.3086, 0.0864], ["O", "8f", 0.2148, 0.4661, 0.8476]], "relaxed_in": "r²SCAN+U (U = 1 eV on Cr)", "starting_structure": "a guess, made by putting other elements into another crystal's structure, and relaxing or resizing it with learned potentials"}, "values": {"refractive_index_at_long_wavelengths": 1.76, "electronic_permittivity": 3.08, "refractive_index_at_589_nm": 1.78, "refractive_index_at_589_nm_by_polarisation": {"at 55° from c": 1.71, "along b": 1.78, "at 29° from a": 1.84}, "birefringence_at_long_wavelengths": 0.124, "birefringence_at_589_nm": 0.131, "abbe_number": 43, "onset_of_direct_absorption_at_1_per_μm_eV": 4.83, "onset_above_band_gap_eV": 0.8, "onset_of_direct_absorption_at_10_per_μm_eV": 5.85, "direct_absorption_at_589_nm_per_μm": 0, "efficiency_of_an_ideal_solar_cell_0.5_μm_thick_by_direct_absorption_percent": 0.0}, "ground_state": {"method": "r²SCAN+U", "program": "dft", "energy_above_hull_meV_per_atom": 0, "magnetic_order": "ferromagnetic"}, "notes_on_the_results": {"notes": ["Every transition is moved up by 1.57 eV, which makes the least direct gap 4.04 eV, as in HSE06. That is also its band gap, to within 0.02 eV.", "The transition across r²SCAN+U's least direct gap, at the zone-boundary point k = (0, 1, 0), is forbidden or nearly so: its Kane energy 2|p|²/m is under 0.01 eV. The first transition at that point whose mean Kane energy is 1 eV or more lies 2.93 eV higher.", "Direct absorption that is under 1 per μm, but can still matter in a thick piece, begins at the least direct gap of 4.04 eV.", "Some polarisation reaches 1 per μm at 4.43 eV, but from 4.52 to 4.79 eV none does, and only at 4.91 eV do they all. The first polarisation lies at 23° from c and the last at 16° from a, 57° apart. In between, the strongest absorption falls back to 0.62 per μm, at 4.64 eV.", "Up to 11 eV, the mean ε₂, smoothed by 0.1 eV, has peaks of 1.3 at 6.1 eV, 2.7 at 7.0 eV, 2.5 at 8.3 eV and 2.1 at 9.0 eV.", "A weaker band lies below the main absorption, and the onset at 1 per μm may be either's."]}, "run_times": {"this_property": ["HSE06 single point with band energies (18 atoms, 45 k-points, bands at 6 k-points, spin-polarised): 29 s on 16 vCPUs (Intel Xeon).", "r²SCAN+U single point with independent-particle optics (18 atoms, 384 k-points, 107 bands, k·p interpolation between the k-points, spin-polarised): 57 s on 16 vCPUs (Intel Xeon).", "r²SCAN+U single point with independent-particle optics (18 atoms, 384 k-points, 1 k-point for the optics, 34 empty bands, spin-polarised): 57 s on 16 vCPUs (Intel Xeon).", "Together these used 38 vCPU-minutes."]}}